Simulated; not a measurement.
{"formula": "Ag2InBi2", "space_group": "P2_1/m", "property": "Bader charges", "method": {"name": "r²SCAN+rVV10, with Bader's analysis of the density", "program": "our DFT code", "known_error": "In our tests on over 100 crystals, our DFT code's and VASP's mean charges of an element differed by 0.01 e in the median, and by about 0.3 e at most, in perchlorates, where our DFT code's match a calculation with all the electrons."}, "notes": ["Sites are numbered by element in the order of the structure's list, and are given only where an element's atoms differ by 0.05 e or more.", "A Bader charge is not an oxidation state: in a salt it's usually smaller, and in an alloy it also counts how the atoms share the space.", "Our own script averages the atoms' charges, and gives any maximum of the density on a bond between two like atoms of a non-metal or metalloid to those atoms.", "Electrons between the atoms, as in an electride, count as an atom's unless the density has a maximum there.", "The values leave out spin–orbit coupling."], "structure": {"cell": {"a": 6.383, "b": 4.591, "c": 9.039, "beta": 109.75}, "sites": [["Ag", "2e", 0.0686, 0.25, 0.1068], ["Ag", "2e", 0.0807, 0.25, 0.4378], ["In", "2e", 0.0698, 0.25, 0.7576], ["Bi", "2e", 0.519, 0.25, 0.3702], ["Bi", "2e", 0.598, 0.25, 0.8979]], "relaxed_in": "r²SCAN+rVV10", "starting_structure": "a calculated one from the Alexandria database"}, "values": {"mean_charges_e": {"Ag": -0.21, "In": 0.39, "Bi": 0.01}, "charges_of_unlike_sites_e": {"Bi1": 0.08, "Bi2": -0.05}, "mean_basin_volumes_Å3": {"Ag": 20.5, "In": 22.6, "Bi": 30.5}}, "ground_state": {"method": "r²SCAN+rVV10", "program": "our DFT code", "energy_above_hull_meV_per_atom": 105, "magnetic_order": "none"}, "notes_on_the_results": {"notes": ["The remaining notes are on the crystal's structure and ground state.", "The crystal's relaxation began in space group P-1 with 10 atoms in the primitive cell, and ended within 0.03 Å of the higher symmetry of space group P2_1/m."]}, "run_times": {"this_property": ["Our DFT code, r²SCAN+rVV10 single point with Bader charges (10 atoms, 360 k-points): 26 s on 16 vCPUs (AMD EPYC)."]}}